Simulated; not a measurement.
{"formula": "CrZrF6", "space_group": "I4/mmm", "property": "orbital make-up of the electronic states", "method": {"name": "r²SCAN+U (U = 1 eV on Cr), with Löwdin's projections of the states", "program": "our DFT code", "known_error": "In our tests on eleven compounds of Cr to Ni, VASP's U, which acts on other orbitals than our DFT code's, gave the d states 1 to 9 points more of the valence edge, in one made the lowest empty state another band's, and moved the d states' centre up by up to 0.4 eV and the anion's p down by up to 0.6 in the five where those were compared, while another choice of orbitals often changes a share by 10 to 60% of itself."}, "notes": ["Our DFT code projects the states on free atoms' orbitals, made orthogonal by Löwdin's method, and our own script averages over energy, so counts and shares are approximate.", "A shell's centre is the mean energy of the middle 80% of its filled states, over all its element's atoms, and its marks are the means around their 10% and 90% points. Its count includes its share of the bonds, so a formally empty shell has one too.", "What a shell has below the lowest energy that is counted, as in the 2s bands of N, O and F, is left out, so its count can be short.", "Energies are from the valence-band top, and states are counted down to −12 eV. A shell may have gaps between its marks, so its centre is a mean and needn't be a level. Weight in a distant band can pull a mark far out, and the centre too.", "The U lowers the filled states of the shell that it acts on and raises the empty ones, so these figures depend on its size.", "The shares of the highest filled and the lowest empty state are means over any states that are degenerate with them. Those within 0.3 eV can differ, since a flatter band nearby can outweigh that state.", "The rest of the states lies in shells that aren't named, such as most elements' outer s, or in no orbital, as between the atoms. Most metals' empty p shells aren't projected on, so their neighbours' counts and shares take in part of that weight.", "The remaining notes are on the crystal's structure and ground state.", "In our tests on five chlorides and bromides, the gap in r²SCAN with a U was up to 1.5 eV too narrow. We have tested no fluoride, whose gap may be several eV too narrow.", "r²SCAN+U can choose the wrong magnetic order, or give one to a crystal that really has none.", "With a U, an order of the d orbitals can distort a crystal far more than it really does."], "caution": "The crystal's structure or ground state is in some doubt; see the notes after the results.", "values": {"filled_shells": {"Cr 3d": {"electrons_per_atom": 4.2, "centre_eV": -1.72, "lower_mark_eV": -6.8, "upper_mark_eV": -0.1}, "Zr 4d": {"electrons_per_atom": 1.5, "centre_eV": -7.33, "lower_mark_eV": -8.6, "upper_mark_eV": -5.8}, "F 2p": {"electrons_per_atom": 5.6, "centre_eV": -6.38, "lower_mark_eV": -7.9, "upper_mark_eV": -5.3}}, "shares_within_0.3_eV_of_the_valence_band_top_percent": {"Cr 3d": 83, "F 2p": 9, "Zr 4d": 1, "the rest": 7}, "shares_within_0.3_eV_of_the_conduction_band_bottom_percent": {"Cr 3d": 80, "F 2p": 8, "Zr 4d": 4, "the rest": 8}, "shares_of_the_highest_filled_state_percent": {"Cr 3d": 83, "F 2p": 10, "the rest": 6}, "shares_of_the_lowest_empty_state_percent": {"Cr 3d": 79, "F 2p": 6, "Zr 4d": 6, "the rest": 9}}, "structure": {"cell": {"a": 5.701, "c": 8.592}, "sites": [["Cr", "2a", 0, 0, 0], ["Zr", "2b", 0, 0, 0.5], ["F", "4e", 0, 0, 0.2689], ["F", "8h", 0.2484, 0.2484, 0]], "relaxed_in": "r²SCAN+U (U = 1 eV on Cr)", "starting_structure": "a calculated one from the Materials Project"}, "ground_state": {"method": "r²SCAN+U", "program": "our DFT code", "energy_above_hull_meV_per_atom": 37, "magnetic_order": "antiferromagnetic"}, "notes_on_the_results": {"notes": ["The remaining notes are on the crystal's structure and ground state.", "The crystal's relaxation began in space group Fm-3m with 8 atoms in the primitive cell, and didn't keep that symmetry.", "The lowest calculated mixture of competing phases rests on the fitted energy of Cr, with which that metal's compounds are usually off by 0.1 eV for each of its atoms, and seldom by over 0.3. Alloys and other metal-rich compounds of Cr are left out in r²SCAN+U, and one of them might lower the mixture.", "The electrons with a U may settle in several states, and this is the lowest that a search found in this cell."]}, "run_times": {"this_property": ["Our DFT code, r²SCAN+U single point with density of states (16 atoms, 5×5×5 k-mesh, 12×12×12 k-mesh for the density of states, spin-polarised): 73 s on 16 vCPUs (AMD EPYC)."]}}